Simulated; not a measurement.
{"formula": "Li2Pr2Ge3", "space_group": "Cmcm", "property": "relaxed structure and formation energy", "method": {"name": "r²SCAN", "program": "our DFT code", "known_error": "On compounds of trivalent lanthanides with 4f in the core in our tests, it missed measured volumes by 1.5% and five formation enthalpies by 0.1 eV per atom on average. Its competing phases and elements may have used one too. Put on one zero, their energies agreed within 0.13 meV per atom in nine of ten, but about one magnetic run in fifty ended in another state."}, "notes": ["A learned potential took the relaxation's first steps, and DFT finished it. No distortion of lower symmetry was looked for, except any that an order of spins or orbitals brings, so the crystal may be unstable against one.", "The hull is built from a list of measured and predicted phases of these elements, in the same method. Most of those were relaxed by a learned potential and then loosely by DFT, which in a few left the potential's cell as it was.", "The states at the Fermi level are averaged over about 0.1 eV.", "A label such as Pr1 counts that element's sites, in the structure's order.", "The formation energy is relative to bcc Li, double hcp Pr and diamond Ge.", "Our list of phases has no other structure of this formula, so none was compared.", "Pr is calculated as trivalent, with its 4f electrons held in the core, so their moment and levels are left out. Its PAW file is pslibrary's, regenerated with an added f projector that was set by agreement with VASP.", "Holding 4f in the core leaves false steps in formation energy from one lanthanide to the next. The energy above the hull mostly cancels these steps. A frozen 4f shell overstates the lanthanides' contraction. In our r²SCAN tests against measured cells, insulators' volumes were typically 2% too large with Pr or Nd and 1 to 2% too small with Dy to Tm, against 0.5% too large with Y, La or Lu."], "values": {"formation_energy_eV_per_atom": -0.788, "energy_above_hull_meV_per_atom": 0, "band_gap_eV": 0.0, "states_at_fermi_level_per_eV_per_atom": 0.16, "unenhanced_sommerfeld_coefficient_mJ_per_K2_per_mol_of_atoms": 0.37, "density_g_per_cm3": 5.81, "volume_Å3_per_atom": 20.98, "magnetic_order_without_4f_moments": "none", "dimensions_of_bonding": 3, "is_polar": false, "nearest_neighbours_Å": {"Ge–Ge": 2.49, "Li–Ge": 2.6, "Li–Pr": 3.13, "Pr–Ge": 3.15}, "neighbours": {"Li": "4 Ge (1 at 2.60, 2 at 2.65 and 1 at 2.75 Å), 1 Li at 2.63 Å and 3 Pr (1 at 3.13 and 2 at 3.18 Å)", "Pr1": "6 Li (2 at 3.13 and 4 at 3.18 Å) and 6 Ge (4 at 3.16 and 2 at 3.20 Å) [2 more Ge at 3.67 Å]", "Pr2": "9 Ge (1 at 3.15, 4 at 3.16 and 4 at 3.34 Å)", "Ge1": "6 Li (4 at 2.65 and 2 at 2.75 Å) and 3 Pr (1 at 3.15 and 2 at 3.20 Å) [2 more Pr at 3.67 Å]", "Ge2": "2 Ge at 2.49 and 2.52 Å, 1 Li at 2.60 Å and 6 Pr (4 at 3.16 and 2 at 3.34 Å)"}, "shortest_distances_of_other_pairs_Å": {"Pr–Pr": 3.98}, "lowest_mixture_of_other_formulas": [{"formula": "Li12Pr11Ge16", "space_group": "Immm", "share_of_atoms": 0.76, "formation_energy_eV_per_atom": -0.778, "structure_is_by_analogy": true}, {"formula": "LiPrGe2", "space_group": "Pnma", "share_of_atoms": 0.182, "formation_energy_eV_per_atom": -0.748, "structure_is_from": "the Materials Project"}, {"formula": "LiPr4Ge4", "space_group": "Pnma", "share_of_atoms": 0.058, "formation_energy_eV_per_atom": -0.901, "structure_is_from": "the Materials Project"}], "energy_above_that_mixture_meV_per_atom": -8}, "measured": ["Measured at 200 K: a = 4.443 Å, b = 18.723 Å and c = 6.911 Å (Guo et al., Inorganic Chemistry, 2012; COD 4328552). The relaxed volume is 2.2% larger. In the measured cell, the relaxed fractional coordinates put every atom within 0.02 Å of its measured place.", "Measured: volume 20.53 Å³/atom (200 K, diffraction)."], "structure": {"cell": {"a": 4.476, "b": 18.832, "c": 6.97}, "sites": [["Li", "8f", 0, 0.1904, 0.0616], ["Pr", "4c", 0, 0.3415, 0.25], ["Pr", "4c", 0, 0.5526, 0.25], ["Ge", "4c", 0, 0.72, 0.25], ["Ge", "8f", 0, 0.061, 0.5693]], "relaxed_in": "r²SCAN", "before_relaxation": {"source": "a measured one from the Crystallography Open Database", "space_group": "Cmcm", "cell": {"a": 4.443, "b": 18.723, "c": 6.911}, "sites": [["Li", "8f", 0, 0.1904, 0.062], ["Pr", "4c", 0, 0.3413, 0.25], ["Pr", "4c", 0, 0.5518, 0.25], ["Ge", "4c", 0, 0.7199, 0.25], ["Ge", "8f", 0, 0.0613, 0.5684]]}}, "notes_on_the_results": {"notes": ["The relaxed crystal is itself among the listed phases, one from the Materials Project, and the Materials Project or the COD lists a sample in its space group.", "No moments survive from a start with parallel spins.", "It has no gap, as the valence and conduction bands overlap, by at least 0.49 eV."]}, "run_times": {"relaxation_and_ground_state": ["The learned potential PET-OMat, first guess at the structure, which DFT may not use (14 atoms): 8 s on 4 vCPUs (AMD EPYC).", "Our DFT code, r²SCAN single point, 2 runs (14 atoms): 13 s (135 k-points, light settings) and 19 s (36 k-points, spin-polarised) on 4 vCPUs (AMD EPYC).", "Our DFT code, r²SCAN single point, 2 runs (14 atoms): 10 s (135 k-points, spin-polarised, light settings) and 15 s (360 k-points) on 16 vCPUs (AMD EPYC).", "Our DFT code, r²SCAN relaxation, 2 runs (14 atoms): 7 s (60 k-points, 5 steps) and 14 s (162 k-points, 4 steps) on 16 vCPUs.", "Our DFT code, r²SCAN single point with band energies, 3 runs (14 atoms, 162 k-points): from 11 s (bands at 26 k-points) to 21 s (bands at 494 k-points) on 16 vCPUs (AMD EPYC), summing to 46 s.", "Our DFT code, r²SCAN single point with band energies (14 atoms, 162 k-points, bands at 19 k-points): 30 s on 4 vCPUs (AMD EPYC).", "Together these used 29 vCPU-minutes."]}}